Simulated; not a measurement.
{"formula": "PbTiO3", "space_group": "P4mm", "property": "point defect", "of": {"defect": "interstitial Co"}, "method": {"name": "r²SCAN supercell at one k-point, searched from several starting structures in PBEsol, corrected for its size, and set against HSE06's band edges", "program": "VASP 6.6.1, with our DFT code for the band edges and the permittivity, and pydefect 0.10.1 for the correction", "known_error": "Twenty-nine levels of Ti to Cu, nearly all in tetrahedral semiconductors, were 0.2 eV from measured ones on average, but both in gaps of over 3.5 eV were 0.8 too high; formation energies were 0.5 eV off for Schottky and Frenkel pairs, nearly all in halides, and a like calculation of neutral oxygen vacancies was 0.8 eV off."}, "notes": ["Charges from +4 to +1 were calculated, in a supercell of 60 atoms whose images lie 9.7 Å apart. There, at one mean-value k-point, away from Γ, VASP relaxed 22 defect structures with PBEsol, and then, with r²SCAN, the best at each charge that the defect held. A relaxation stops, often at its first step in the second functional, once it is predicted to gain under 4 meV more in the first or 8 meV in the second, and that gain is counted. One that runs out of steps may have up to 50 meV left. The size correction (after Kumagai and Oba) uses a static permittivity of 17 to 52 by axis.", "The band edges are HSE06's, by our DFT code, 3.1 eV apart. Aligned by the mean electrostatic potential, HSE06's valence-band top lies 0.37 eV below r²SCAN's, and its conduction-band bottom 0.55 eV above r²SCAN's, whose gap is 2.14 eV with the supercell's settings. These values leave out spin–orbit coupling, which narrows the ground state's gap by 0.02 eV. Unless it is said below, a deep level stays put while those edges move, so its depth changes by that edge's shift.", "Only its likeliest places were calculated, so a lower one may have been missed. Only the nearest neighbours are listed, so longer bonds may be left out.", "The remaining notes are on the crystal's structure and ground state.", "The gap in r²SCAN is typically 20 to 30% too narrow, by our tests."], "caution": "Some of these results are doubtful; see the notes after them.", "structure": {"cell": {"a": 3.842, "c": 4.486}, "sites": [["Pb", "1a", 0, 0, 0], ["Ti", "1b", 0.5, 0.5, 0.4515], ["O", "1b", 0.5, 0.5, 0.8397], ["O", "2c", 0.5, 0, 0.3486]], "relaxed_in": "r²SCAN", "starting_structure": "a measured one from the Crystallography Open Database"}, "values": {"stable_charges": null, "transition_levels": null, "formation_energy_with_fermi_level_at_valence_band_top_eV": null, "formation_energy_with_fermi_level_in_mid_gap_eV": null}, "ground_state": {"method": "r²SCAN", "program": "our DFT code", "energy_above_hull_meV_per_atom": 0, "magnetic_order": "none"}, "notes_on_the_results": {"notes": ["The defect's levels aren't settled, since at a charge of +1 a run didn't finish or didn't settle.", "The study goes on without counting those runs of the defect, so none of the numbers below is settled. As the Fermi level rises through the gap, the defect's charge goes from +3 to +2, then +1, then 0. (+3/+2) lies 0.66 eV above the valence-band top and 2.40 eV below the conduction-band bottom. (+2/+1) lies 1.69 eV above the valence-band top and 1.38 eV below the conduction-band bottom. (+1/0) is shallow: no deeper state of its electron was found, and a hydrogen-like model with a calculated band mass of 1 free-electron masses binds it by roughly 0.011 eV.", "At a charge of +3, with two unpaired electrons and 84% of the atoms' spin on one Co, it has 4 O at 1.81 Å, and one Pb atom has moved 1.0 Å away from it. At a charge of +2, with one unpaired electron and 86% of the atoms' spin on one Co, it has 4 O at 1.83 to 1.89 Å, and one Pb atom has moved 0.9 Å away from it. At a charge of +1, it has 4 O at 1.90 Å, and one Pb atom has moved 0.7 Å away from it.", "Formation energy, not settled: 1.19 eV with the Fermi level in mid-gap (−2.54 eV at the valence-band top and 2.86 eV at the conduction-band bottom), under the conditions of growth that favour the defect most, with a chemical potential, counted from the element at 0 K, of 0.00 eV for Co, in equilibrium with elemental Co. Where the energy is below zero, the defect would form until it had moved the Fermi level.", "At a charge of +1 the defect can capture a hole from the valence-band top, which frees 1.69 eV. Its luminescence isn't settled, since its levels aren't, so these numbers are only for information. The atoms then move, by 2.6 amu^½ Å in mass-weighted distance, and give 0.68 eV to phonons, so the emission peaks at 1.01 eV. Of that relaxation, 0.23 eV is the correction for the cell's size, mostly for the ions' polarisation beyond it. The motion and its forces are only those within the cell. By the forces that set off that motion, the phonons' mean energy is 35 meV, and so the Huang–Rhys factor is 19. That makes the band 0.36 eV wide at half its height in the cold, and 0.47 eV at 300 K. The two states' parabolas cross 0.37 eV up, which is the classical barrier to capture without light. Any error in HSE06's gap passes into these energies.", "At a charge of +1 at least one starting structure didn't settle, or rearranged the whole cell, and is left out. Where Co has a partly filled d or f shell, its levels are less sure, since r²SCAN misplaces such a shell. No run was made at a charge of 0, so a deeper state there isn't ruled out. No run was made at a negative charge, since the search stops where PBEsol shows no level of the defect's own for more electrons, so such a state isn't ruled out.", "No functional gave this defect settled charges or levels, so there are none to compare.", "The remaining notes are on the crystal's structure and ground state.", "Its cell's c ends 8% longer than in the measured structure from which it began, which is beyond the usual error."]}, "run_times": {"this_property": ["Our DFT code, r²SCAN single point, 2 runs (5 atoms): 3 s (150 k-points) and 5 s (588 k-points) on 4 vCPUs (AMD EPYC).", "Our DFT code, HSE06 single point with band energies (5 atoms, 180 k-points, bands at 2 k-points): 19 s on 16 vCPUs (AMD EPYC).", "Our DFT code, r²SCAN single point with band energies (5 atoms, 256 k-points, bands at 4 k-points): 7 s on 4 vCPUs (Intel Xeon).", "Our DFT code, r²SCAN DFPT Γ-point phonons, permittivity and Born charges with their ground state (5 atoms, 150 k-points, further k-points of its own for the field's response): 19 s on 4 vCPUs (Intel Xeon 6975P-C).", "pydefect, finite-size charge corrections, 32 runs: 2 to 4 s each on 4 vCPUs, summing to 84 s.", "Its runs, timed or not, include those on the perfect crystal, and any on an element, but not those behind its hull of competing phases."]}}